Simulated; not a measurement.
{"formula": "Tl3PaPu3S8", "space_group": "R-3m", "property": "magnetic ground state among collinear orders", "method": {"name": "r²SCAN+rVV10", "program": "dft", "known_error": "On compounds of Ce, Yb and the actinides in our tests, it told rightly whether a magnet has a net moment or is an antiferromagnet in 29 of 41, and gave moments to 30 of 43 that have no magnetic order."}, "notes": ["The moments are spins alone, and a site's is that within a sphere whose radius is about 0.4 of its atom's shortest bond.", "A label such as S1 counts that element's sites, in the structure's order.", "The values with spin–orbit coupling rest on a further run, with no atom moved and the spins started along c. All the others leave it out. A small change in an actinide's spin doesn't show that the coupling matters little.", "Few compounds of Pa have been made, so a missing competing phase is likelier than usual.", "A partly filled 5f shell has several states in r²SCAN, and a calculation can end in one that is up to 0.1 eV per atom above the lowest, with another gap and another ranking of the magnetic orders.", "The moments on protactinium and plutonium are the spins alone, without the orbital moment, which opposes the spin and is usually as large or larger. The real moments on protactinium and plutonium, and their order, may be quite different, or they may vanish. With five 5f electrons plutonium's real moment is about 1 μB at most, and with six it is zero, so a larger spin here doesn't mean a larger real moment.", "r²SCAN puts the filled 5f levels of protactinium and plutonium too high and the empty ones too low, so the real gap may be much wider than r²SCAN's."], "caution": "Some of these results are doubtful; see the notes after them.", "structure": {"cell": {"a": 8.19, "c": 22.161}, "sites": [["Tl", "9d", 0.5, 0, 0.5], ["Pa", "3a", 0, 0, 0], ["Pu", "9e", 0.5, 0, 0], ["S", "6c", 0, 0, 0.2671], ["S", "18h", 0.1615, 0.8385, 0.0661]], "relaxed_in": "r²SCAN+rVV10", "starting_structure": "a calculated one from the Alexandria database"}, "values": {"magnetic_order": "antiferromagnetic", "kind_of_order_is_decided_in_this_method": false, "net_moment_μB_per_formula_unit": 0.0, "site_moments_μB": {"Pa": [0.77, -0.77], "Pu": [4.76, -4.76], "S1": [0.07, -0.07], "S2": [0.05, -0.05]}, "with_spin_orbit": {"sizes_of_spin_moments_μB": {"Pa": 0.69, "Pu": 4.57}}, "without_it_on_the_same_k_points": {"sizes_of_spin_moments_μB": {"Pa": 0.77, "Pu": 4.76}}, "list_of_orders": [{"order": "the ground state's order (spins opposed in none of the Pa–Pu pairs at 4.09 Å and all at 7.76 Å)", "energy_meV_per_magnetic_atom": -0.7}, {"order": "spins opposed in none of the Pa–Pu pairs at 4.09 Å and half at 7.76 Å", "energy_meV_per_magnetic_atom": -0.4}, {"order": "parallel spins", "energy_meV_per_magnetic_atom": 0}, {"order": "spins opposed in 1/3 of the Pa–Pu pairs at 4.09 Å and 2/3 at 7.76 Å", "energy_meV_per_magnetic_atom": 16.1}, {"order": "spins opposed in all of the Pa–Pu pairs at 4.09 Å and none at 7.76 Å", "energy_meV_per_magnetic_atom": 24}]}, "ground_state": {"method": "r²SCAN+rVV10", "program": "dft", "energy_above_hull_meV_per_atom": 36}, "notes_on_the_results": {"notes": ["By their coarse meshes of k-points, the list's energies can be several meV off.", "The magnetic order is undecided, since the lowest states are too close to rank with confidence. One of them has a net moment of 16.0 μB per formula unit, and the values are for another. Spins are parallel out to 7.09 Å, and opposed in all of the Pa–Pu pairs at 7.76 Å and in all of the Pu–Pu pairs at 7.76 Å. The spins form alternating (001) layers, 7.4 Å apart.", "This is the lowest state found from 12 collinear starts. The list's distances and energies, per Pa or Pu atom, are from rougher runs with fewer k-points, on the structure relaxed from parallel spins. With the full k-points, and relaxed only where that promised a gain, this state lies 0.7 meV per Pa or Pu atom below parallel spins. Relaxing this order promised next to no gain, so its structure is the one to which the parallel start relaxed. The list leaves out further states, from +16.6 up.", "The ground state's band edges weren't searched for again with spin–orbit coupling, so its gap with that may be too wide."]}}